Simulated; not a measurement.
{"formula": "Sc2O3", "space_group": "Ia-3", "property": "point defect", "of": {"defect": "interstitial Cr"}, "method": {"name": "HSE06 supercell at one k-point, with the atoms relaxed from where r²SCAN left them after a search in PBEsol, and corrected for its size, with r²SCAN's changes of energy in a larger supercell of 160 atoms", "program": "VASP 6.6.1, with our DFT code for the band gap and the permittivities, and pydefect 0.10.1 for the correction", "known_error": "Twelve levels of V to Ni in five semiconductors, none an oxide or halide, lay 0.2 eV too near the valence band on average and up to 0.75; those tests had no larger supercell and no relaxation in the hybrid. This method failed a later check on impurities of many sorts, though it would have passed without the cases in Ge. It missed 11 of 52 measured levels, and we allowed at most a fifth. With each missed one put at a band edge, it was off by 17% of the gap on average, and a guess of mid-gap by 24%. That leaves out 54 more, which it hadn't settled or hadn't been run for. Of the 33 in hosts other than Ge it missed 2, and was off by 9%, against that guess's 24%."}, "notes": ["Only its likeliest places were calculated, so a lower one may have been missed. Only the nearest neighbours are listed, so longer bonds may be left out.", "The remaining notes are on the crystal's structure and ground state.", "The gap in r²SCAN is typically 20 to 30% too narrow, by our tests."], "caution": "Some of these results are doubtful; see the notes after them.", "values": {"host_band_gap_eV": 5.72, "stable_charges": [4, 3, 1, 0], "further_charges_may_be_stable": true, "transition_levels": [{"charges": "+4/+3", "above_valence_band_eV": 0.21, "below_conduction_band_eV": 5.51}, {"charges": "+3/+1", "above_valence_band_eV": 3.5, "below_conduction_band_eV": 2.21}, {"charges": "+1/0", "above_valence_band_eV": 5.05, "below_conduction_band_eV": 0.67}]}, "structure": {"cell": {"a": 9.836}, "sites": [["Sc", "8a", 0, 0, 0], ["Sc", "24d", 0.2859, 0, 0.25], ["O", "48e", 0.0955, 0.1415, 0.6312]], "relaxed_in": "r²SCAN", "starting_structure": "a measured one from the Crystallography Open Database"}, "ground_state": {"method": "r²SCAN", "program": "our DFT code", "energy_above_hull_meV_per_atom": 0, "magnetic_order": "none"}, "notes_on_the_results": {"notes": ["Charges from +6 to 0 were calculated, in a supercell of 80 atoms whose images lie 9.8 Å apart. There, at one mean-value k-point, away from Γ, VASP relaxed 40 defect structures with PBEsol, and then, with r²SCAN, the best at each charge that the defect held. A relaxation stops, often at its first step in the second functional, once it is predicted to gain under 4 meV more in the first or 8 meV in the second, and that gain is counted. One that runs out of steps may have up to 50 meV left. The size correction (after Kumagai and Oba) uses a static permittivity of 15.6.", "VASP then relaxed the perfect cell and seven of the defect's structures in HSE06, on the same lattice. The perfect cell's atoms moved by up to 0.01 Å, which gained 0.01 eV, and the defect's structures were given the same moves beforehand. The valence-band top is the perfect cell's highest level, moved by r²SCAN's step from its k-point to the true top. The gap of 5.72 eV is HSE06's by our DFT code on r²SCAN's structure, plus the 0.02 eV by which relaxing widened it at the cell's k-point.", "With r²SCAN, VASP also relaxed the states that are stable or nearly so in a larger supercell, of 160 atoms whose images lie 13.9 Å apart, and corrected them likewise. That changed their energies by −0.15 eV at +5, −0.17 eV at +4, −0.13 eV at +3, −0.08 eV at +2, −0.02 eV at +1 and −0.02 eV at 0. HSE06 wasn't run in that cell, and its energies at those charges are given the same changes.", "As the Fermi level rises through the gap, the defect's charge goes from +4 to +3, then +1, then 0. (+4/+3) lies 0.21 eV above the valence-band top and 5.51 eV below the conduction-band bottom. (+3/+1) lies 3.50 eV above the valence-band top and 2.21 eV below the conduction-band bottom. It takes more than one electron at once, but there the charge +2 lies 0.09 eV higher, so near that a negative U isn't shown. (+1/0) lies 5.05 eV above the valence-band top and 0.67 eV below the conduction-band bottom. No negative state was found to be stable in the gap.", "Counting from the valence-band top, the study from r²SCAN's energies, in HSE06's gap of 5.70 eV on r²SCAN's structure, has (+5/+4) at 0.05 eV; (+4/+3) at 0.57 eV; (+3/+1) at 3.33 eV; (+1/0) at 4.66 eV.", "At a charge of +4, with two unpaired electrons and 93% of the atoms' spin on one Cr, it has 6 O at 1.82 to 2.05 Å. At a charge of +3, with three unpaired electrons and 97% of the atoms' spin on one Cr, it has 6 O at 1.98 to 2.06 Å. At a charge of +1, with one unpaired electron and 87% of the atoms' spin on one Cr, it has 6 O at 2.10 Å. At a charge of 0, it has 6 O at 2.15 Å and 6 Sc at 2.55 Å.", "The defect's own relaxation in HSE06 gained 0.21 eV at +6, 0.07 eV at +5, 0.03 eV at +4, 0.01 eV at +3, 0.02 eV at +2, 0.01 eV at +1 and 0.01 eV at 0.", "The following capture's numbers are only for information, and aren't settled, since one of its two states isn't counted as stable. At a charge of +1 the defect can capture a hole from the valence-band top, which frees 3.41 eV. The atoms then rearrange, by 38.3 amu^½ Å in mass-weighted distance, and give 0.48 eV to phonons, so the emission peaks at 2.94 eV. Of that relaxation, 0.33 eV is the correction for the cell's size, mostly for the ions' polarisation beyond it. The motion and its forces are only those within the cell. An atom moves by 1.5 Å or more, so that distance is too long if a like site lies nearer. By the forces that set off that motion, the phonons' mean energy is 129 meV, and so the Huang–Rhys factor is 3.7. That makes the band 0.59 eV wide at half its height in the cold, and 0.59 eV at 300 K. The two states' parabolas cross 4.5 eV up, which is the classical barrier to capture without light. Any error in HSE06's gap passes into these energies. This capture is at the level (+2/+1), 3.41 eV above the valence-band top and 2.30 eV below the conduction-band bottom. That isn't among the levels above, since the state at a charge of +2 misses being stable by 0.09 eV where it comes nearest. In that state, with two unpaired electrons and 91% of the atoms' spin on one Cr, it has 6 O at 2.05 to 2.14 Å and 1 Sc at 2.43 Å.", "At a charge of +4 and +2 at least one starting structure didn't settle, or rearranged the whole cell, and is left out. Where Cr has a partly filled d or f shell, its levels are less sure, since its starting structures and spins come from semilocal functionals, and a hybrid too can misplace such a shell. No run was made at a negative charge, since the search stops where PBEsol shows no level of the defect's own for more electrons, so such a state isn't ruled out. That near the valence-band top, and at so high a charge, (+4/+3) may not lie in the gap at all, given the error of the correction for the cell's size.", "In the study in r²SCAN, the last hole at a charge of +4 is bound hardly more deeply, if at all, than one that traps itself in the perfect crystal, which gains 0.44 eV with its self-interaction avoided. So it may belong or pass to the host, and that charge may not be stable. HSE06 often makes so wide a gap too narrow, by a few tenths of an eV or, in the widest, by over 2 eV, so levels may lie further from one edge or both than is given, and one just inside the true gap may be missed.", "The functionals r²SCAN, HSE06 and DD-RSH-CAM agree that this defect can turn positive (a donor level), but not on its charges: in r²SCAN it is stable at a charge of +5, +4, +3, +1 and 0; in HSE06 at +4, +3, +1 and 0; in DD-RSH-CAM at +4, +3, +2, +1 and 0. A level counts here however deep it is, and needn't dope the crystal. Further charges may be stable in each. Of the levels that can be compared, (+1/0) differs most: r²SCAN, HSE06 and DD-RSH-CAM put it 82%, 88% and 90% of the way up their gaps, and differ by 8% of the gap. These results aren't independent: each hybrid starts from r²SCAN's structures and spins and tries no other charge, and r²SCAN takes HSE06's band edges.", "Across a series of dopants between the atoms in this crystal, r²SCAN, HSE06 and DD-RSH-CAM mostly agree on the trend of the levels that all three give as values. Among 12 dopants, 86 pairs of those levels have the same charges and lie at least 5% of the gap apart in some functional, and all three put 81 of these pairs in the same order. That leaves out any level that one of them doesn't settle, on which they may agree less. On whether a dopant can turn positive, negative, both or neither anywhere in the gap, they agree for 13 of the 13 whose stable charges all three give.", "The remaining notes are on the crystal's structure and ground state.", "Only estimates put some other structures of this formula higher, so one may still be lower. They rest partly on a stored DFT result in ABINIT's r²SCAN, shifted by a fit to the scale of our DFT code's r²SCAN, and partly on a structure that a learned potential relaxed, and DFT didn't."]}, "run_times": {"this_property": ["Our DFT code, r²SCAN single point (40 atoms, 3×3×3 k-mesh): 9 s on 4 vCPUs (AMD EPYC).", "Our DFT code, HSE06 single point with band energies (40 atoms, 3×3×3 k-mesh, bands at 3 k-points): 2.1 min on 16 vCPUs (AMD EPYC).", "Our DFT code, r²SCAN single point with band energies (40 atoms, 4×4×4 k-mesh, bands at 4 k-points): 6 s on 16 vCPUs (AMD EPYC).", "Our DFT code, r²SCAN DFPT Γ-point phonons, permittivity and Born charges with their ground state (40 atoms, 3×3×3 k-mesh, further k-points of its own for the field's response): 77 s on 16 vCPUs (AMD EPYC).", "pydefect, finite-size charge corrections, 51 runs: 1 to 4 s each on 4 vCPUs, summing to 2.0 min.", "Its runs, timed or not, include those on the perfect crystal, and the semilocal search for the defect's structures."]}}